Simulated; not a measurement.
{"formula": "Y5ZrIr6", "space_group": "Cmmm", "property": "orbital make-up of the electronic states", "method": {"name": "r²SCAN, with Löwdin's projections of the states", "program": "our DFT code", "known_error": "In our tests on 61 crystals, our DFT code and VASP agreed within 0.05 eV on a centre and 1 point on a share nine times in ten, but another choice of orbitals often changes a share by 10 to 60% of itself, and typically moves a centre by 0.1 eV, or by 0.3 for an early metal's d and 0.7 for a metal's p."}, "notes": ["Our DFT code projects the states on free atoms' orbitals, made orthogonal by Löwdin's method, and our own script averages over energy, so counts and shares are approximate.", "A shell's centre is the mean energy of the middle 80% of its filled states, over all its element's atoms, and its marks are the means around their 10% and 90% points. Its count includes its share of the bonds, so a formally empty shell has one too.", "Energies are from the Fermi level, and states are counted down to −12 eV, or −17 for Y 4d and Zr 4d. A shell may have gaps between its marks, so its centre is a mean and needn't be a level. Weight in a distant band can pull a mark far out, and the centre too.", "Densities of states are of both spins, and are converged to about 5%, except beside narrow peaks and in dips. Those at the Fermi level are averaged over about 0.1 eV, so beside a steep edge they take in its tail.", "The rest of the states lies in shells that aren't named, such as most elements' outer s, or in no orbital, as between the atoms. Most metals' empty p shells aren't projected on, so their neighbours' counts and shares take in part of that weight.", "The d shell of Y is wide enough to take in part of the neighbours' states, so its weight in the filled states and at the Fermi level can be too high.", "These states are calculated without spin–orbit coupling, which would split Ir 5d."], "values": {"filled_shells": {"Y 4d": {"electrons_per_atom": 2.1, "centre_eV": -3.05, "lower_mark_eV": -4.8, "upper_mark_eV": -1.1}, "Zr 4d": {"electrons_per_atom": 2.8, "centre_eV": -3.26, "lower_mark_eV": -4.8, "upper_mark_eV": -1.2}, "Ir 5d": {"electrons_per_atom": 8.1, "centre_eV": -2.78, "lower_mark_eV": -4.1, "upper_mark_eV": -1.5}}, "states_at_the_fermi_level_per_eV_per_atom": 0.36, "mean_states_per_eV_per_atom_in_ranges_from_the_fermi_level": {"−1.5 to 0 eV": 0.41, "−0.3 to 0 eV": 0.31, "0 to 0.3 eV": 0.52, "0 to 1.5 eV": 0.68}, "shares_at_the_fermi_level_percent": {"Ir 5d": 57, "Y 4d": 20, "Zr 4d": 6, "the rest": 17}, "states_at_the_fermi_level_per_eV_per_atom_of_its_element": {"Y 4d": 0.17, "Zr 4d": 0.26, "Ir 5d": 0.41}}, "structure": {"cell": {"a": 4.721, "b": 14.188, "c": 7.016}, "sites": [["Y", "2a", 0, 0, 0], ["Y", "4i", 0, 0.3338, 0], ["Y", "4j", 0, 0.332, 0.5], ["Zr", "2d", 0, 0, 0.5], ["Ir", "4l", 0, 0.5, 0.2672], ["Ir", "8n", 0, 0.1607, 0.2564]], "relaxed_in": "r²SCAN", "starting_structure": "a calculated one from the Alexandria database"}, "ground_state": {"method": "r²SCAN", "program": "our DFT code", "energy_above_hull_meV_per_atom": 25, "magnetic_order": "none"}, "notes_on_the_results": {"notes": ["Within 1.5 eV of the Fermi level the density of states, per eV and atom and averaged over about 0.1 eV, is highest (0.85) at +1.45 eV. Within 1.5 eV of the Fermi level it is lowest (0.29) at −0.55 eV."]}, "run_times": {"this_property": ["Our DFT code, r²SCAN single point with density of states (12 atoms, 320 k-points, 2,250-point k-mesh for the density of states): 57 s on 16 vCPUs (AMD EPYC)."]}}